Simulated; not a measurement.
{"formula": "PbTa2V2O11", "space_group": "R-3m", "property": "dielectric response", "method": {"name": "r²SCAN perturbation theory, at 0 K", "program": "dft", "known_error": "In our tests of r²SCAN on salts of Pb or Bi, without spin–orbit coupling, no electronic permittivity under 10 was compared with a measurement."}, "notes": ["The indices and the reflectance, at normal incidence, hold well below the gap and above the vibrations, and the polarisability is by Clausius and Mossotti's relation. A single permittivity is a mean over directions, and the single index and the reflectance follow from the mean electronic permittivity. The principal indices are listed lowest first, and the birefringence is their spread.", "Tensors have x along a and y in the plane of a and b, and a Born tensor is that of the atom at its site's listed position, with a row for each direction of the field. An element's sites are numbered in the structure's order.", "The listed frequencies are harmonic, at Γ and transverse, with each degenerate set given once, and a negative one is imaginary. Stability away from Γ wasn't calculated.", "The remaining notes are on the crystal's structure and ground state.", "In our tests on thirteen oxides of pentavalent V, the gap in r²SCAN was from 13% narrower than the measured one to 30% wider, and more often wider.", "With spin–orbit coupling a gap in r²SCAN is usually too narrow, so it needn't be nearer the real one than the gap without."], "caution": "Some of these results are doubtful; see the notes after them.", "structure": {"cell": {"a": 5.558, "c": 27.06}, "sites": [["Pb", "3a", 0, 0, 0], ["Ta", "6c", 0, 0, 0.1292], ["V", "6c", 0, 0, 0.3933], ["O", "6c", 0, 0, 0.3331], ["O", "9d", 0.5, 0, 0.5], ["O", "18h", 0.1609, 0.8391, 0.0793]], "relaxed_in": "r²SCAN", "starting_structure": "a calculated one from the Open Quantum Materials Database"}, "values": {"static_permittivity": null, "electronic_permittivity": 4.5, "ionic_permittivity": null, "refractive_index": 2.12, "principal_refractive_indices": [2.059, 2.153, 2.153], "birefringence": 0.094, "reflectance_below_the_gap": 0.129, "electronic_polarisability_Å3_per_formula_unit": 31.0, "static_permittivity_tensor": null, "electronic_permittivity_tensor": [[4.63, 0, 0], [0, 4.63, 0], [0, 0, 4.24]], "born_charges_e": [{"site": "Pb", "mean": 3.45, "tensor": [[3.04, 0, 0], [0, 3.04, 0], [0, 0, 4.27]]}, {"site": "Ta", "mean": 8.58, "tensor": [[8.78, 0, 0], [0, 8.78, 0], [0, 0, 8.17]]}, {"site": "V", "mean": 4.25, "tensor": [[4.82, 0, 0], [0, 4.82, 0], [0, 0, 3.11]]}, {"site": "O1", "mean": -1.41, "tensor": [[-0.85, 0, 0], [0, -0.85, 0], [0, 0, -2.52]]}, {"site": "O2", "mean": -3.21, "tensor": [[-1.21, 0, 0], [0, -5.74, 2.73], [0, 2.37, -2.69]]}, {"site": "O3", "mean": -2.77, "tensor": [[-4.07, 1.82, 1.41], [1.82, -1.97, -0.81], [1.06, -0.61, -2.29]]}], "infrared_active_frequencies_cm-1": [-60, 34, 46, 141, 171, 206, 267, 314, 377, 391, 405, 635, 721, 821, 968, 1043], "permittivity_that_each_adds": null, "other_optical_frequencies_cm-1": [15, 125, 131, 150, 180, 181, 241, 269, 339, 418, 418, 720, 947, 971], "highest_polar_longitudinal_frequency_cm-1": 1055}, "ground_state": {"method": "r²SCAN", "program": "dft", "energy_above_hull_meV_per_atom": 12, "magnetic_order": "none"}, "notes_on_the_results": {"notes": ["The static permittivity is too unsure to count as a result. A vibration at Γ is imaginary, at 60i cm⁻¹, so in r²SCAN the crystal would distort, unless zero-point motion or heat holds it. The ions' response holds only at a minimum. Moving the atoms along the vibration at 60i cm⁻¹ would lower the space group to Cm or C2, or further, depending on how its components are combined. From the electrons and the real vibrations alone, the static permittivity would be 35.0 in the plane of a and b and 133 along c, with a mean of 67.7. That leaves out a polar vibration that came out imaginary or at zero, so a real crystal's value may be far higher for a field along that vibration's dipole.", "The lowest optical vibration's kinetic energy is 65% O and 29% Pb, and the highest one's 96% O.", "By site, the lowest vibration's kinetic energy is 29% Pb, 25% O2, 23% O3 and 17% O1.", "The structure's symmetry forbids piezoelectricity."]}, "run_times": {"this_property": ["r²SCAN DFPT Γ-point phonons, permittivity and Born charges with their ground state (16 atoms, 32 k-points, further k-points of its own for the field's response): 42 s on 16 vCPUs (Intel Xeon)."]}}